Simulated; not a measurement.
{"formula": "Na2RhH5", "space_group": "Pnma", "property": "band gap", "method": {"name": "HSE06, without phonons or spin–orbit coupling, but for the values that name the coupling", "program": "dft", "known_error": "In our tests on 13 compounds of Ru, Rh or Os without moments, to which it gave under 2.3 eV, HSE06's gap was always wider than the measured one, by 0.35 eV on average."}, "notes": ["If this gap lies between the filled and the empty d levels of Rh, excitations within that shell can absorb light far below it.", "HSE06's band edges were sought on its k-mesh, at points where the ground state's bands lie at or near their edges, and where its own levels pointed to a narrower gap. So a place that symmetry doesn't fix is usually taken from those bands, and is only rough.", "Coordinates of k are in the reciprocal axes of the conventional cell."], "values": {"band_gap_eV": 3.97, "gap_type": "indirect", "valence_top_at": "Γ", "conduction_bottom_at": "near k = (0.3, 0.32, 0)", "least_direct_gap_eV": 4.09, "least_direct_gap_at": "near k = (0.45, 0.3, 0.43)", "band_gap_with_spin_orbit_eV": 3.88}, "structure": {"cell": {"a": 6.522, "b": 4.945, "c": 10.03}, "sites": [["Na", "4c", 0.0177, 0.25, 0.2109], ["Na", "4c", 0.3336, 0.25, 0.9191], ["Rh", "4c", 0.3347, 0.25, 0.5584], ["H", "4a", 0, 0, 0], ["H", "4c", 0.2004, 0.25, 0.4133], ["H", "4c", 0.456, 0.25, 0.6997], ["H", "8d", 0.1834, 0.0284, 0.6192]], "relaxed_in": "r²SCAN", "starting_structure": "a calculated one from the Alexandria database"}, "ground_state": {"method": "r²SCAN", "program": "dft", "energy_above_hull_meV_per_atom": 3, "band_gap_eV": 2.88, "magnetic_order": "none"}, "notes_on_the_results": {"notes": ["The gap with spin–orbit coupling is HSE06's, less the 0.09 eV that the coupling takes from the gap in r²SCAN on this structure."]}, "run_times": {"this_property": ["HSE06 single point with band energies (32 atoms, 32 k-points, bands at 3 k-points): 36 s on 16 vCPUs (Intel Xeon).", "r²SCAN+SOC single point with band energies (32 atoms, 36 k-points, with a search for the band edges over many further k-points): 14 s on 16 vCPUs (Intel Xeon).", "Together these used 13 vCPU-minutes.", "Of these, the runs added for a study of the band edges with spin–orbit coupling (methods run: r²SCAN+SOC) used 3.7 vCPU-minutes.", "A calculation may also rest on runs that weren't added for it."]}}